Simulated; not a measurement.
{"fragment": "SiH3", "formula": "SiH3", "face": "Ru(10-15)", "about": "Part of a network of reactions for the thermal atomic layer deposition of Ru on itself. The slab was cut from the crystal at rev-vdW-DF2's lattice (a = 2.711, c = 4.276 Å), and is 7.2 Å thick, with its lowest 50% of atoms held. It has narrow (0001) terraces, between steps of both close-packed sorts. In rev-vdW-DF2's tests of this slab with Cl, CO and an adatom, a finer k-mesh than the energies' moved an energy of adsorption by up to 0.01 eV (0.6%), a wider cell (where the site was the same) by 0.01 eV (0.6%), and more held layers by 0.13 eV (7.0%), where the percentages are of those energies' mean size.", "method": "Plane-wave PAW DFT. rev-vdW-DF2 made the structures and vibrations, from starts that learned potentials proposed, and r²SCAN+rVV10, optB88-vdW and RPBE are single points on those structures. optB88-vdW is close kin to rev-vdW-DF2, so their agreement shows little, and RPBE has no dispersion, so it binds large fragments too weakly. A star marks what is adsorbed. Each fragment is alone in its cell on a clean face, where a film that grows is crowded and rough. Energies are electronic, with no zero-point energy unless they say so. The slab is Ru80, with its lowest 40 atoms held, in a cell of 1.35 nm² by 22.5 Å, with a dipole correction. Its k-mesh is 2×2 shifted for structures and 3×3 for energies, which are extrapolated from a Gaussian smearing of 0.2 eV. Each energy had a search for lower electronic states. rev-vdW-DF2's also tested for a magnet, and the other methods have spin only where it found one. Free molecules and solids were relaxed in rev-vdW-DF2 too, in cells and meshes of their own, and each method has one cutoff for them and the slab. Atoms count as bonded within 1.22 times the sum of their covalent radii plus 0.1 Å, and hollows of different stacking aren't told apart. Wavenumbers are with the slab held still, so by the reduced mass the stretch of a bond to one of its atoms is too low, by up to about half where that atom is much the lighter.", "search": "The learned potential PET-MAD relaxed 32 starts, which were made by docking it at random sites. It then tried 16 changes to the lowest. Another learned potential relaxed 96 more starts. DFT relaxed 5 of the proposed structures.", "known_errors": ["Against 9 binding energies of H, O and small molecules on Ru, Rh and Ir, derived from measurements, the mean absolute error was 0.33 eV (29% of the mean size) in rev-vdW-DF2, 0.49 (43%) in r²SCAN+rVV10, 0.33 (29%) in optB88-vdW and 0.29 (25%) in RPBE. In rev-vdW-DF2, all of them were too strong. RPBE's error is mostly that of NH₃ and two alkanes, which it binds too weakly or not at all. In rev-vdW-DF2, 7 differences between them of over 0.2 eV (0.61 on average) were 25% off, and 100% had the right sign. So rev-vdW-DF2 missed our pass mark (0.2 eV and 25%, with differences under 50% off and 85% right in sign). Trends between faces are barely tested. No measured case had a halogen, a precursor or a large ligand, or was on Mo or a compound.", "A random 75 early fragments were searched again, about three times as hard and from another seed. In rev-vdW-DF2 that found a state over 0.1 eV lower (3% of a mean formation energy) in 6 of them, by at most 0.8 eV. The larger ones among them had had about 50 to 65 starts on PET-MAD, where later ones have 112."], "first_starts_that_became_something_else_on_PET-MAD": {"SiH* + 2 H*": 7, "SiH2* + H*": 7, "3 H* + Si*": 5}, "formation_energy_eV": {"reaction": "SiH4(g) → SiH3* + 0.5 H2(g)", "rev-vdW-DF2": -2.43, "r²SCAN+rVV10": -2.77, "optB88-vdW": -2.26, "RPBE": -1.87, "range": "0.90 eV, 39% of their mean size (0.51 eV without RPBE)", "signs": "agree"}, "in_rev-vdW-DF2": {"bonded": "Si to 3 Ru; H to 1 Ru (×2)", "bonds_to_the_slab_Å": {"Si1–Ru(s)": [2.38, 2.38, 2.39], "H2–Ru(s)": [1.73], "H4–Ru(s)": [1.73]}, "own_bonds_Å": {"Si1–H2": 1.79, "Si1–H3": 1.49, "Si1–H4": 1.79}, "bader_charge_e": 0.13, "bader_charges_e": {"Si1": 1.52, "H2": -0.39, "H3": -0.62, "H4": -0.39}, "work_function_eV": {"clean": 4.87, "with_it": 4.86}, "d_band_centre_of_the_bonded_atoms_when_clean_eV": -1.39, "largest_move_of_a_slab_atom_Å": 0.12, "wavenumbers_cm-1": "176 197 340 373 425 491 576 822 831 1613 1616 2138", "structure_Å": "Si1 0.00 0.00 1.33; H2 -0.90 -1.51 1.62; H3 0.57 0.06 2.70; H4 -1.21 1.29 1.62; Ru(s) 0.97 0.10 -0.86; Ru(s) -1.41 1.29 -0.10; Ru(s) -1.10 -1.56 -0.10"}, "doubts": ["Some of these results are doubtful; see the notes after them."], "notes_on_the_results": {"doubts": ["In DFT 3 of its 5 starts didn't stay whole, and the lowest of those became SiH* + 2 H*, so this minimum may be a high and short-lived one, whose energy is no guide to how strongly the face binds it."]}, "run_times": ["a search for a fragment's poses with the learned potential PET-MAD (84 atoms): 316 s on 16 vCPUs (Intel Xeon).", "relaxations with a learned potential, and not DFT (84 atoms): 13 s on one shared H100.", "rev-vdW-DF2 relaxation of a slab, 6 runs (80 to 84 atoms): 45 to 729 s each on 16 vCPUs (AMD EPYC, Intel Xeon).", "rev-vdW-DF2 single point on a slab, with a search for lower electronic states, 3 runs (80 to 84 atoms): 29 to 493 s each on 16 vCPUs (AMD EPYC).", "r²SCAN+rVV10 single point on a slab, with a search for lower electronic states, 2 runs (80 to 84 atoms): 156 to 219 s each on 16 vCPUs (AMD EPYC).", "optB88-vdW single point on a slab, with a search for lower electronic states, 2 runs (80 to 84 atoms): 54 to 67 s each on 16 vCPUs (AMD EPYC).", "RPBE single point on a slab, with a search for lower electronic states, 2 runs (80 to 84 atoms): 37 to 100 s each on 16 vCPUs (AMD EPYC).", "rev-vdW-DF2 force constants of an adsorbate by finite differences in the DFT code (84 atoms): 419 s on 16 vCPUs (AMD EPYC)."]}